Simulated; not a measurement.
{"formula": "ThC2", "space_group": "C2/c", "property": "relaxed structure and ground state", "method": {"name": "vdW-DF-cx", "program": "VASP 6.6.1", "in_general": "The crystal is relaxed with density functional theory in VASP, a plane-wave PAW code, using vdW-DF-cx, a nonlocal van der Waals functional, with spin. DFT starts from a learned potential's guess (PET-MAD or PET-OMat) where that lies near the starting structure, and from the starting structure too where the guess goes far. A few collinear magnetic orders are tried wherever a moment survives, and the relaxation keeps the starting symmetry unless such an order lowers it. All this is at 0 K, for perfectly ordered crystals, without zero-point energy, spin–orbit coupling or a Hubbard U. VASP gives the energies, forces and stresses, and our own optimiser moves the atoms and the cell, with the stress corrected for the finite cutoff."}, "notes": ["Thorium has no stable isotope, so this crystal is radioactive."], "values": {"volume_Å3_per_atom": 15.22, "density_g_per_cm3": 9.31, "formation_energy_eV_per_atom": -0.324, "band_gap_eV": 0.0, "magnetic_order": "none"}, "structure": {"cell": {"a": 6.681, "b": 4.226, "c": 6.664, "beta": 103.88}, "sites": [["Th", "4e", 0, 0.1997, 0.25], ["C", "8f", 0.1986, 0.3708, 0.9475]], "relaxed_in": "vdW-DF-cx", "starting_structure": "a calculated one from the Materials Project", "before_relaxation": {"space_group": "C2/c", "cell": {"a": 6.728, "b": 4.269, "c": 6.728, "beta": 103.74}, "sites": [["Th", "4e", 0, 0.2111, 0.25], ["C", "8f", 0.1994, 0.3677, 0.9469]]}}, "notes_on_the_results": {"notes": ["Relaxed ThC₂: space group C2/c, 6 atoms in the primitive cell, 15.22 Å³ per atom, 9.31 g/cm³", "Neighbours: Th has 10 C at 2.44 to 2.91 Å and 6 Th (2 at 3.73 and 4 at 3.95 Å). C has 1 C at 1.33 Å and 5 Th at 2.44 to 2.91 Å.", "Formation energy: −0.324 eV per atom, from fcc Th (space group Fm-3m) and graphite (space group P6_3/mmc).", "Magnetism: no moments. No lower state came from starting with parallel spins.", "Band gap (vdW-DF-cx): none, so it is a metal. The density of states at the Fermi level, averaged over about 0.1 eV, is 0.38 per eV per atom."]}, "run_times": {"this_calculation": ["VASP, vdW-DF-cx single point, 4 runs (6 atoms): from 31 s (63 k-points, spin-polarised, light settings) to 80 s (500 k-points) on 16 vCPUs, summing to 3.4 min.", "The learned potential PET-OMat, finite-difference Hessian to precondition DFT's relaxation, 2 runs (6 atoms): 8 to 9 s each on 4 vCPUs (Intel Xeon).", "VASP, vdW-DF-cx relaxation, 2 runs (6 atoms): 3.5 min (240 k-points, 5 steps) and 3.9 min (500 k-points, 3 steps) on 16 vCPUs (AMD EPYC).", "VASP, vdW-DF-cx single point with band energies (6 atoms, 500 k-points, bands at 356 k-points): 2.1 min on 16 vCPUs (AMD EPYC).", "Together these used 3.5 vCPU-hours."]}}